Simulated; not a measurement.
{"formula": "CsCoVF6", "space_group": "P-1", "property": "magnetic ground state among collinear orders", "method": {"name": "r²SCAN+U (U = 2.3 eV on Co and 1 eV on V)", "program": "dft", "known_error": "On oxides and halides with a U in our tests, it told rightly whether a magnet has a net moment or is an antiferromagnet in 158 of 184, missed measured ordered moments by 0.3 μB on average, and gave an order to 10 of 11 that really have none. Its competing phases and elements may have used any of our builds. Put on one zero, their energies agreed within 0.13 meV per atom in nine of ten, but about one magnetic run in fifty ended in another state."}, "notes": ["The moments are spins alone, and a site's is that within a sphere whose radius is about 0.4 of its atom's shortest bond.", "A label such as Co2 counts that element's sites, in the structure's order.", "The crystal's structure is within 0.1 Å of space group C2/m.", "In our tests on five chlorides and bromides, the gap in r²SCAN with a U was up to 1.5 eV too narrow. We have tested no fluoride, whose gap may be several eV too narrow.", "With a U, an order of the d orbitals can distort a crystal far more than it really does."], "caution": "Some of these results are doubtful; see the notes after them.", "values": {"magnetic_order": "ferrimagnetic", "kind_of_order_is_decided_in_this_method": false, "net_moment_μB_per_formula_unit": 0.0, "site_moments_μB": {"Co2": 2.62, "Co1": -2.62, "V1": -1.52, "V2": 1.52}, "list_of_orders": [{"order": "the ground state's order (spins opposed in all of the Co1–Co2 pairs at 3.67 Å, all of the Co1–V2 pairs at 3.69 Å and all of the Co2–V1 pairs at 3.70 Å)", "energy_meV_per_magnetic_atom": -7.1}, {"order": "spins opposed in all of the Co1–Co2 pairs at 3.67 Å, half of the Co1–V2 pairs at 3.69 Å and half of the Co2–V1 pairs at 3.70 Å", "energy_meV_per_magnetic_atom": -6.8}, {"order": "spins opposed in all of the Co1–Co2 pairs at 3.67 Å, none of the Co1–V2 pairs at 3.69 Å and none of the Co2–V1 pairs at 3.70 Å", "energy_meV_per_magnetic_atom": -6.7}, {"order": "Co opposed to V (spins opposed in none of the Co1–Co2 pairs at 3.67 Å, all of the Co1–V2 pairs at 3.69 Å and all of the Co2–V1 pairs at 3.70 Å)", "energy_meV_per_magnetic_atom": -6.6}, {"order": "parallel spins", "energy_meV_per_magnetic_atom": 0}]}, "structure": {"cell": {"a": 7.337, "b": 7.37, "c": 7.373, "alpha": 61, "beta": 60.37, "gamma": 60.49}, "sites": [["Cs", "2i", 0.3744, 0.371, 0.375], ["Co", "1a", 0, 0, 0], ["Co", "1d", 0.5, 0, 0], ["V", "1b", 0, 0, 0.5], ["V", "1c", 0, 0.5, 0], ["F", "2i", 0.0547, 0.0832, 0.6724], ["F", "2i", 0.0586, 0.6714, 0.081], ["F", "2i", 0.0748, 0.6851, 0.6849], ["F", "2i", 0.3089, 0.3266, 0.9324], ["F", "2i", 0.3094, 0.9348, 0.3275], ["F", "2i", 0.3239, 0.9278, 0.9229]], "relaxed_in": "r²SCAN+U (U = 2.3 eV on Co and 1 eV on V)", "starting_structure": "a calculated one from the Alexandria database"}, "ground_state": {"method": "r²SCAN+U", "program": "dft", "energy_above_hull_meV_per_atom": 0}, "notes_on_the_results": {"notes": ["By their coarse meshes of k-points, the list's energies can be several meV off.", "The crystal's relaxation began in space group Imma with 18 atoms in the primitive cell, and didn't keep that symmetry.", "The magnetic order is undecided, since the lowest states are too close to rank with confidence. One of them has a net moment of 1.0 μB per formula unit, and the values are for another. Its opposed Co and V moments are equal, as in an antiferromagnet, and it counts as ferrimagnetic only because no symmetry relates their sites. Spins are opposed in all of the Co1–Co2 pairs at 3.67 Å and in all of the Co1–V2 pairs at 3.69 Å.", "No state is clearly lower than this one, of those found from 34 collinear starts. The list's distances and energies, per Co or V atom, are from rougher runs with fewer k-points, on the structure relaxed from parallel spins. With the full k-points, and relaxed only where that promised a gain, this state lies 7.1 meV per Co or V atom below parallel spins. Relaxing this order promised next to no gain, so its structure is the one to which the parallel start relaxed. The list leaves out further states, from −6.6 up.", "The electrons with a U may settle in several states, and this is the lowest that a search found in this cell. The orbitals with a U have less symmetry than the starting structure, and the atoms were free to follow."]}}